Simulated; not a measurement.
{"formula": "Ba3CoSb2O9", "space_group": "P6_3/mmc", "property": "Mössbauer parameters", "of": {"nucleus": "121Sb"}, "method": {"name": "r²SCAN", "program": "dft", "known_error": "In our tests its isomer shifts missed 16 measured ones by 0.5 mm/s on average, and its quadrupole couplings missed 83 measured ones of various elements, three of them Sb's, by 10% in the median."}, "notes": ["The parameters are for atoms at rest. Velocities are for the γ ray of 37.13 keV. They are calculated without the U, on the structure and in the magnetic order that r²SCAN+U gave. The coupling is eQVzz, for the ground level's tabulated quadrupole moment Q of −543 mb (Stone, IAEA, INDC(NDS)-0833, 2021).", "The hyperfine field rests on the calculated magnetic order, leaves out its orbital and dipolar parts, and isn't given as a value. At Sb in Pd₂MnSb it was 15% too large (Phys. Rev. C 13, OSTI 7362589).", "The isomer shift is against InSb, from the density at the nucleus by a straight line that is fitted to the measured shifts of 16 sites. In our tests that line put InSb itself at +0.47 mm/s, and not at zero. How well it ranks similar crystals hasn't been tested.", "Spin–orbit coupling is left out, which can move the gradients at and beside Sb. In our tests it moved some heavy elements' by next to nothing, and Bi's in Bi₂Se₃ by over half.", "The gradients are those of the magnetic state, whose order, uneven filling of the orbitals or slight distortion can give a site a gradient or an asymmetry that the structure's symmetry forbids.", "The remaining notes are on the crystal's structure and ground state.", "In our tests on oxides, the gap in r²SCAN with a U missed measured ones by 0.5 eV on average, and was about as often too wide as too narrow.", "r²SCAN+U can choose the wrong magnetic order, or give one to a crystal that really has none."], "caution": "The crystal's structure or ground state is in some doubt; see the notes after the results.", "structure": {"cell": {"a": 5.868, "c": 14.514}, "sites": [["Ba", "2b", 0, 0, 0.25], ["Ba", "4f", "1/3", "2/3", 0.0877], ["Co", "2a", 0, 0, 0], ["Sb", "4f", "1/3", "2/3", 0.6518], ["O", "6h", 0.5186, 0.0372, 0.25], ["O", "12k", 0.1696, 0.3392, 0.5844]], "relaxed_in": "r²SCAN+U (U = 2.3 eV on Co)", "starting_structure": "a measured one from the Crystallography Open Database"}, "values": {"sites": {"Sb": {"isomer_shift_mm_per_s": 7.56, "quadrupole_coupling_mm_per_s": -0.69, "Vzz_1e21_V_per_m2": 1.57, "asymmetry": 0.12, "Vzz_axis": "along c", "contact_hyperfine_field_T": null}}}, "ground_state": {"method": "r²SCAN+U", "program": "dft", "energy_above_hull_meV_per_atom": 0, "magnetic_order": "antiferromagnetic"}, "notes_on_the_results": {"notes": ["At Sb the calculation gives a contact hyperfine field of size 10.6 T.", "By Löwdin's projections, Sb's valence shell holds 0.96 s and 1.83 p electrons, of which the p orbital along the axis of Vzz holds 0.61 electrons, and the two across it 0.61 each on average. These counts move charge from anions to cations, so they compare only between sites with like neighbours, and to about 0.03 electron. In our tests an imbalance of under 0.2 electron followed the gradient poorly. In a few test crystals an s electron was worth about −19 mm/s of shift, and a p electron +1.", "The remaining notes are on the crystal's structure and ground state.", "The electrons with a U may settle in several states, and this is the lowest that a search found in this cell."]}, "run_times": {"this_property": ["r²SCAN single point, 3 runs (60 atoms, spin-polarised): from 41 s (12 k-points) to 2.0 min (48 k-points) on 16 vCPUs (AMD EPYC), summing to 4.7 min.", "r²SCAN single point with electric field gradients (60 atoms, 48 k-points, spin-polarised): 93 s on 16 vCPUs (AMD EPYC).", "Together these used 1.7 vCPU-hours."]}}